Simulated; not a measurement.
{"formula": "Y4ZnC2S", "space_group": "P-6m2", "property": "a calculation that gave no result", "of": {"calculation": "magnetocrystalline anisotropy", "settings": {"functional": "r2SCAN", "self-consistent": false}}, "method": {"name": "magnetocrystalline anisotropy, for the crystal as relaxed in r²SCAN", "program": "dft"}, "notes": ["The remaining notes are on the crystal's structure and ground state.", "r²SCAN can give a metal moments that are too large, or that the real one lacks, and can choose the wrong order."], "caution": "The crystal's structure or ground state is in some doubt; see the notes after the results.", "structure": {"cell": {"a": 3.674, "c": 13.855}, "sites": [["Y", "2g", 0, 0, 0.3637], ["Y", "2h", "1/3", "2/3", 0.1699], ["Zn", "1a", 0, 0, 0], ["C", "2i", "2/3", "1/3", 0.2662], ["S", "1d", "1/3", "2/3", 0.5]], "relaxed_in": "r²SCAN", "starting_structure": "a calculated one from the Open Quantum Materials Database"}, "ground_state": {"method": "r²SCAN", "program": "dft", "energy_above_hull_meV_per_atom": 79, "magnetic_order": "antiferromagnetic", "kind_of_order_is_decided_in_this_method": false}, "notes_on_the_results": {"notes": ["The anisotropy is not settled, since the spins' response to spin–orbit coupling could not be solved.", "The remaining notes are on the crystal's structure and ground state.", "The magnetic order is undecided, since the lowest states are too close to rank with confidence."]}, "run_times": {"this_calculation": ["r²SCAN single point with force-theorem magnetic anisotropy, stopped by an error (16 atoms, 200 k-points, spin-polarised): 83 s on 16 vCPUs (AMD EPYC)."]}}